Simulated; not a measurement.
{"formula": "Rh2PtSn4", "space_group": "R-3m", "property": "Bader charges", "method": {"name": "r²SCAN, with Bader's analysis of the density", "program": "our DFT code", "known_error": "In our tests on over 100 crystals, our DFT code's and VASP's mean charges of an element differed by 0.01 e in the median, and by about 0.3 e at most, in perchlorates, where our DFT code's match a calculation with all the electrons."}, "notes": ["Sites are numbered by element in the order of the structure's list, and are given only where an element's atoms differ by 0.05 e or more.", "A Bader charge is not an oxidation state: in a salt it's usually smaller, and in an alloy it also counts how the atoms share the space.", "Our own script averages the atoms' charges, and gives any maximum of the density on a bond between two like atoms of a non-metal or metalloid to those atoms.", "Electrons between the atoms, as in an electride, count as an atom's unless the density has a maximum there.", "The values leave out spin–orbit coupling."], "structure": {"cell": {"a": 4.164, "c": 28.455}, "sites": [["Rh", "6c", 0, 0, 0.0976], ["Pt", "3a", 0, 0, 0], ["Sn", "6c", 0, 0, 0.1982], ["Sn", "6c", 0, 0, 0.3811]], "relaxed_in": "r²SCAN", "starting_structure": "a calculated one from the Alexandria database"}, "values": {"mean_charges_e": {"Rh": -0.81, "Pt": -0.99, "Sn": 0.65}, "charges_of_unlike_sites_e": {"Sn1": 0.55, "Sn2": 0.76}, "mean_basin_volumes_Å3": {"Rh": 20.0, "Pt": 22.9, "Sn": 19.9}}, "ground_state": {"method": "r²SCAN", "program": "our DFT code", "energy_above_hull_meV_per_atom": 33, "magnetic_order": "none"}, "run_times": {"this_property": ["Our DFT code, r²SCAN single point with Bader charges (7 atoms, 722 k-points): 24 s on 4 vCPUs (AMD EPYC)."]}}